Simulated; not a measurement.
{"formula": "UPu2S6", "space_group": "Immm", "property": "pair of antisites", "of": {"defect": "Pu and U on each other's sites", "charge": 0}, "method": {"name": "r²SCAN supercell, relaxed in a fixed cell", "program": "dft", "known_error": "It wasn't checked against measurement; in our tests larger cells changed it by up to 0.52 eV, and may change it by more where the two atoms aren't neighbours or leave their sites."}, "notes": ["The values leave out spin–orbit coupling.", "The remaining notes are on the crystal's structure and ground state.", "A partly filled 5f shell has several states in r²SCAN, and a calculation can end in one that is up to 0.1 eV per atom above the lowest, with another gap and another ranking of the magnetic orders.", "The ground state's moments on uranium and plutonium are the spins alone, without the orbital moments that spin–orbit coupling brings. The real moments on uranium and plutonium, and their order, may be quite different, or they may vanish.", "r²SCAN puts the filled 5f levels of uranium and plutonium too high and the empty ones too low, which can close a gap, and then makes its magnetic order unreliable.", "r²SCAN can give a metal moments that are too large, or that the real one lacks, and can choose the wrong order."], "caution": "The crystal's structure or ground state is in some doubt; see the notes after the results.", "values": {"energy_to_exchange_two_nearby_atoms_eV": null}, "structure": {"cell": {"a": 4.611, "b": 6.561, "c": 13.506}, "sites": [["U", "2a", 0, 0, 0], ["Pu", "4i", 0, 0, 0.333], ["S", "4h", 0, 0.2591, 0.5], ["S", "8l", 0, 0.2522, 0.1658]], "relaxed_in": "r²SCAN", "starting_structure": "a calculated one from the Alexandria database"}, "ground_state": {"method": "r²SCAN", "program": "dft", "energy_above_hull_meV_per_atom": 9, "magnetic_order": "ferromagnetic", "kind_of_order_is_decided_in_this_method": false}, "notes_on_the_results": {"notes": ["Its energy isn't settled. Its run on the final, finer k-points didn't finish, which leaves only its energy on the relaxation's. In a supercell of 54 atoms that repeats every 10.2 Å, the calculation gave 0.00 eV for the exchange of Pu–U (4.60 Å). The swap is set against the supercell relaxed without it, which lies 0.03 eV above the undistorted crystal. A lone swap's energy in this crystal may be very different, so nothing here counts as a value. A learned potential (PET-OMat) gave DFT its first guess.", "The remaining notes are on the crystal's structure and ground state.", "The magnetic order is undecided, since an order that lay near or below parallel spins in rougher runs has no final run on this structure.", "Spin–orbit coupling takes the ground state's density of states at the Fermi level from 0.36 to 0.57 per eV per atom. So large a change may come from a sharp peak, and is then unreliable."]}, "run_times": {"this_property": ["The learned potential PET-OMat, relaxations of a supercell with an antisite pair (54 atoms, 2 defect positions): 30 s on 16 vCPUs (AMD EPYC).", "r²SCAN relaxation in a fixed cell, with its SCF unconverged, 4 runs (54 atoms, 12 k-points, spin-polarised): 12 to 16 min each on 16 vCPUs (Intel Xeon), summing to 59 min.", "r²SCAN relaxation in a fixed cell, 4 runs (54 atoms, 12 k-points, spin-polarised): from 70 min (3 steps) to 3.9 h (5 steps) on 32 vCPUs (Intel Xeon), summing to 9.3 h.", "r²SCAN single point, with its SCF unconverged, 4 runs (spin-polarised): from 12 min (54 atoms, 12 k-points) to 52 min (18 atoms, 432 k-points) on 16 vCPUs (Intel Xeon), summing to 98 min.", "r²SCAN single point, with its SCF unconverged, 2 runs (54 atoms, 144 k-points, spin-polarised): 99 min to 3.5 h each on 32 vCPUs (Intel Xeon).", "r²SCAN single point, 4 runs (spin-polarised): from 42 min to 97 min (both of those: 54 atoms, 12 k-points) on 32 vCPUs (Intel Xeon), summing to 4.8 h.", "r²SCAN single point, 3 runs (spin-polarised): from 7.0 min (18 atoms, 36 k-points) to 1.9 h (54 atoms, 12 k-points) on 16 vCPUs (Intel Xeon), summing to 3.3 h.", "r²SCAN single point, out of memory (54 atoms, 144 k-points, spin-polarised): 8 s on 32 vCPUs (Intel Xeon).", "Together these used 713 vCPU-hours.", "Its runs, timed or not, include those on the perfect crystal."]}}